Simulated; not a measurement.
{"formula": "Mg6Sn2Si", "space_group": "Immm", "property": "lattice thermal conductivity", "of": {"temperature_K": 600}, "method": {"name": "the phonons' Boltzmann equation with three-phonon, four-phonon and isotope scattering, and wave-like tunnelling between branches, on forces from r²SCAN", "program": "The DFT code, phono3py 4.13 and FourPhonon 1.3, with our own scripts for the force constants", "known_error": "In our test of r²SCAN near 300 K on 44 crystals that are bonded in three dimensions, it lay typically 13% above single crystals' measured values and 50% above polycrystals', and one in ten was off by a factor of 2."}, "notes": ["Sn and Si are ordered here on sites with like surroundings, over which a real sample may mix them at random. The conductivity is the ordered model's. Scattering by disorder is left out, so the disordered alloy's may be several times lower, above all where it mixes unlike masses.", "The conductivity is a mean over directions, for the perfect lattice as it is at 0 K, whether or not that survives to this temperature.", "The force constants were fitted to the forces in 132 randomly displaced supercells, without the long-range forces of Born charges, for which the crystal's gap in r²SCAN is too narrow.", "The strongest bonds set the cubic forces' share, which says little of a loosely held atom.", "The carriers' medians are weighted by the heat that each mode carries, and that of the free path needn't be the product of the other two. These medians follow whichever modes still carry the heat, so more scattering can raise them.", "Branches are counted from the lowest at each wavevector.", "The phonons' mesh has 1,170 wavevectors, and a listed mode's share of the heat is that of all its equivalent wavevectors together. The modes nearest Γ also stand for the longer waves that the mesh misses, so their shares, and those of the lowest frequencies, depend on the mesh.", "Tunnelling between branches is in the conductivity, and is left out of the shares of the heat and of the medians.", "An element's sites are numbered in the order in which the structure lists them.", "Wavevectors q are in the reciprocal axes of the conventional cell.", "The values leave out spin–orbit coupling."], "caution": "The crystal's structure or ground state is in some doubt; see the notes after the results.", "structure": {"cell": {"a": 4.684, "b": 6.629, "c": 14.027}, "sites": [["Mg", "4g", 0, 0.2629, 0], ["Mg", "8l", 0, 0.2428, 0.3399], ["Sn", "4i", 0, 0, 0.1662], ["Si", "2c", 0.5, 0.5, 0]], "relaxed_in": "r²SCAN", "starting_structure": "a calculated one from the Materials Project"}, "values": {"conductivity_W_per_m_K": 2.4, "conductivity_by_axis_W_per_m_K": {"a": 2.6, "b": 2.4, "c": 2.3}, "isotopically_pure_conductivity_W_per_m_K": 2.4, "conductivity_in_100_nm_grains_W_per_m_K": 1.8, "conductivity_by_axis_within_one_100_nm_grain_W_per_m_K": {"a": 2.0, "b": 1.8, "c": 1.7}, "frequency_below_which_heat_is_carried_in_100_nm_grains_cm-1": {"50%": 65, "90%": 202}, "percent_of_heat_by_the_lowest_three_branches_in_100_nm_grains": 68, "lattice_thermal_diffusivity_mm2_per_s": 1.4, "isochoric_heat_capacity_MJ_per_m3_K": 1.68, "heat_carriers": {"median_free_path_nm": 24, "median_speed_km_per_s": 2.8, "median_lifetime_ps": 8.0, "percent_of_heat_capacity_that_carries_half_the_heat": 0.8}, "frequency_below_which_heat_is_carried_cm-1": {"50%": 54, "90%": 182}, "percent_of_heat_by_frequency_cm-1": {"0 to 50": 46, "50 to 75": 26, "75 to 100": 10, "100 to 125": 3, "125 to 150": 2, "150 to 175": 2, "175 to 200": 3, "200 to 225": 3, "over 225": 4}, "percent_of_heat_by_branch": {"1": 24, "2": 24, "3": 28, "4": 4, "5": 2, "6": 2, "7 to 27": 16}, "modes_that_carry_the_most_heat": [{"branch": 3, "at": "q = (1/13, 0, 1/5)", "equivalent_wavevectors": 4, "frequency_cm-1": 39, "speed_km_per_s": 5.2, "lifetime_ps": 25, "percent_of_heat": 3.1}, {"branch": 3, "at": "q = (0, 1/9, 0)", "equivalent_wavevectors": 2, "frequency_cm-1": 31, "speed_km_per_s": 5.4, "lifetime_ps": 32, "percent_of_heat": 2.9}, {"branch": 3, "at": "q = (0, 0, 1/5)", "equivalent_wavevectors": 2, "frequency_cm-1": 27, "speed_km_per_s": 5.5, "lifetime_ps": 36, "percent_of_heat": 2.6}, {"branch": 3, "at": "q = (1/13, 1/9, 1/5)", "equivalent_wavevectors": 8, "frequency_cm-1": 50, "speed_km_per_s": 4.9, "lifetime_ps": 11, "percent_of_heat": 2.2}, {"branch": 3, "at": "q = (0, 1/9, 1/5)", "equivalent_wavevectors": 4, "frequency_cm-1": 42, "speed_km_per_s": 5.4, "lifetime_ps": 14, "percent_of_heat": 2.0}, {"branch": 3, "at": "q = (1/13, 0, 0)", "equivalent_wavevectors": 2, "frequency_cm-1": 30, "speed_km_per_s": 5.3, "lifetime_ps": 20, "percent_of_heat": 1.7}, {"branch": 3, "at": "q = (1/13, 1/9, 0)", "equivalent_wavevectors": 4, "frequency_cm-1": 44, "speed_km_per_s": 5.4, "lifetime_ps": 12, "percent_of_heat": 1.7}, {"branch": 1, "at": "q = (1/13, 1/9, 1/5)", "equivalent_wavevectors": 8, "frequency_cm-1": 30, "speed_km_per_s": 3.1, "lifetime_ps": 19, "percent_of_heat": 1.5}], "heat_capacity_weighted_anharmonic_linewidth_percent_of_frequency": 3.3, "cubic_forces_at_classical_thermal_displacements_percent_of_harmonic": 29, "four_phonon_percent_of_heat_carrying_phonons_scattering": 9, "tunnelling_percent_of_conductivity": 10}, "ground_state": {"method": "r²SCAN", "program": "dft", "energy_above_hull_meV_per_atom": 11, "magnetic_order": "none"}, "notes_on_the_results": {"notes": ["The conductivity would be 10% higher without four-phonon scattering, and 1% lower in the relaxation-time approximation.", "Our own correction for the longest sound waves, which phono3py's mesh samples poorly, gives 11% of the conductivity.", "The grains' walls are taken to scatter every phonon. The conductivity in grains includes 0.25 W/(m K) of tunnelling, which was calculated again with the walls' scattering added to the modes' widths. The values by axis within one grain include tunnelling.", "Tunnelling isn't calculated again for the mean values without four-phonon scattering and with one isotope of each element, but is held at 0.25 W/(m K).", "By the fitted force constants, the lowest optical mode at Γ is 78 cm⁻¹, moving the atoms mostly along a, with 85% of its kinetic energy on Sn and 15% on Mg (15% on Mg2); and the lowest mode of the waves that double the cell, at q = (0, 1/2, 1/2), is 59 cm⁻¹, moving the atoms mostly along a, with 73% of its kinetic energy on Sn and 27% on Mg (22% on Mg2). A mode can be low because its atoms are heavy, so these shares needn't show which atom is held most loosely.", "A separate calculation of its harmonic spectrum, by frozen waves, found no imaginary mode at its own wavevectors.", "The remaining notes are on the crystal's structure and ground state.", "In r²SCAN, a gap as narrow as this crystal's is often half the real one, or less."]}, "run_times": {"this_property": ["Drawing of randomly displaced supercells: 2 s on 4 vCPUs (AMD EPYC).", "r²SCAN single point, 136 runs: from 8 s (27 atoms, 3×3×3 k-mesh) to 72 s (45 atoms, 60 k-points) on 16 vCPUs (AMD EPYC), summing to 42 min.", "phono3py and FourPhonon, phonon Boltzmann transport with three-phonon scattering and randomly sampled four-phonon processes, after a fit of force constants to given forces (9 atoms, 1,170 three-phonon q-points): 4.3 min on 16 vCPUs (AMD EPYC).", "Together these used 12 vCPU-hours."]}}